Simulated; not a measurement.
{"formula": "La2MgSn9", "space_group": "P4/mmm", "property": "optical response and colour of a metal", "method": {"name": "r²SCAN", "program": "dft", "known_error": "In our tests on 21 metals, its reflectance near 633 nm missed the measured one by 4 percentage points in the median, but by 19 to 28 in copper, TiN and AuAl₂, and in an earlier test by 38 in VN."}, "notes": ["The spectrum is that of independent particles, without local fields or spin–orbit coupling. The free electrons' damping isn't calculated, but taken as 0.1 eV. The transitions between bands are smeared by 0.1 eV, and their lifetimes, which would smooth peaks and dips, are left out.", "A reflectance is a flat surface's at normal incidence, and the colour is that of its mirror reflection in daylight. They and ε are means over polarisations. The film is free-standing and has that mean ε, and the sunlight is AM1.5G. The sphere is far smaller than the wavelength, and a value for a range is a mean over photon energy.", "r²SCAN misplaces the f levels of La, so the transitions from or to them are unreliable.", "The lowest plasmon is taken as the first energy at which ε₁ rises through zero with an ε₂ under 2, or under 5 if that zero is sharp. The strongest peak of energy loss can lie far higher. Over 8 eV ε₁ often grazes zero, so the plasmon can be many eV wide, and another zero could have counted. Its energy hasn't been tested against measurement.", "The remaining notes are on the crystal's structure and ground state.", "r²SCAN puts grey tin, the reference for Sn, about 0.1 eV per atom too far below white tin, the metal (against the real difference in Mehl et al., arXiv:2010.07168). So a metal's formation energy can be about 0.1 eV too high for each Sn atom, as our fit to measured intermetallics also finds, with a wide scatter. That changes its energy above the hull only where elemental Sn is a competing phase."], "structure": {"cell": {"a": 4.779, "c": 14.144}, "sites": [["La", "2g", 0, 0, 0.3342], ["Mg", "1a", 0, 0, 0], ["Sn", "1c", 0.5, 0.5, 0], ["Sn", "2e", 0, 0.5, 0.5], ["Sn", "2h", 0.5, 0.5, 0.3267], ["Sn", "4i", 0, 0.5, 0.1546]], "relaxed_in": "r²SCAN", "starting_structure": "a calculated one from the Alexandria database"}, "values": {"unscreened_plasma_energy_of_free_electrons_eV": 5.47, "polarisation_of_plasmon_and_onset": "none, as they are those of the mean ε", "lowest_plasmon_eV": 13.32, "interband_onset_eV": null, "reflectance_percent": {"450 nm": 70, "550 nm": 76, "633 nm": 79, "650 nm": 79}, "permittivity_at_633_nm": {"ε1": -25, "ε2": 22}, "interband_ε2": {"0.5 eV": 171, "0.75 eV": 112, "1 eV": 73, "1.25 eV": 49, "1.5 eV": 34, "2 eV": 21, "3 eV": 12, "5 eV": 4.7}, "plasmonic_quality_−ε1/ε2_at_633_nm": 1.1, "colour_CIELAB": {"L*": 90, "a*": 0, "b*": 4, "C*": 4}, "sunlight_absorbed_by_an_opaque_piece_percent": 21, "daylight_through_a_10_nm_film_percent": 18, "width_of_hyperbolic_range_eV": 0.0, "absorption_of_a_small_sphere_in_water_um2_per_um3": {"400 to 700 nm": 11, "700 to 1350 nm": 2.0}, "mean_interband_ε2_from_800_to_2500_nm": 80}, "ground_state": {"method": "r²SCAN", "program": "dft", "energy_above_hull_meV_per_atom": 74, "magnetic_order": "none"}, "notes_on_the_results": {"notes": ["With the transitions between bands, the lowest plasmon lies at 13.32 eV, where the mean ε₁ rises through zero and ε₂, with the free electrons' part, is 0.21.", "The mean ε₂ of the transitions between bands is already over 1 at 0.3 eV, the lowest energy that is looked at, so no onset is given. A clear window, in which it stays under 1 just above the plasmon, is looked for only where the plasmon lies under 5 eV.", "The absorption of a small sphere of it in water has no strong, clear peak between 0.5 and 5 eV, but rises to 86 μm² per μm³ by 5 eV. The sphere's plasmon needs ε₁ near −3.5 and a small ε₂."]}, "run_times": {"this_property": ["r²SCAN single point with independent-particle optics (12 atoms, 243 k-points, 193 bands, k·p interpolation between the k-points): 90 s on 4 vCPUs (AMD EPYC)."]}}